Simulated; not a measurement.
{"formula": "Re4Si7", "space_group": "Cm", "property": "electric field gradients and quadrupole couplings", "method": {"name": "r²SCAN", "program": "dft", "known_error": "In our tests on 74 crystals, 83 quadrupole couplings of various elements lay typically 10% from the measured ones, and within 25% four times in five, though small ones can be far off."}, "notes": ["The gradients are for atoms at rest. Vzz is the tensor's principal value of largest size. A coupling is the size of eQVzz/h, for the isotope's tabulated quadrupole moment Q (Stone, IAEA, INDC(NDS)-0833, 2021). A site's number counts its element's sites in the structure's order. The gradients are calculated with harder PAW data than usual, which can change the gradients at elements other than Re by about a tenth.", "Spin–orbit coupling is left out, which can move the gradients at and beside Re. In our tests it moved some heavy elements' by next to nothing, and Bi's in Bi₂Se₃ by over half."], "caution": "The crystal's structure or ground state is in some doubt; see the notes after the results.", "structure": {"cell": {"a": 23.149, "b": 3.141, "c": 8.287, "beta": 92.82}, "sites": [["Re", "2a", 0, 0, 0], ["Re", "2a", 0.1161, 0, 0.8585], ["Re", "2a", 0.2455, 0, 0.7395], ["Re", "2a", 0.3711, 0, 0.6078], ["Re", "2a", 0.4972, 0, 0.4774], ["Re", "2a", 0.6223, 0, 0.3676], ["Re", "2a", 0.7462, 0, 0.2566], ["Re", "2a", 0.8706, 0, 0.1137], ["Si", "2a", 0.0381, 0, 0.2838], ["Si", "2a", 0.0774, 0, 0.5743], ["Si", "2a", 0.1728, 0, 0.1298], ["Si", "2a", 0.2035, 0, 0.4497], ["Si", "2a", 0.3287, 0, 0.3127], ["Si", "2a", 0.3414, 0, 0.8926], ["Si", "2a", 0.4528, 0, 0.1852], ["Si", "2a", 0.5301, 0, 0.7793], ["Si", "2a", 0.5823, 0, 0.0718], ["Si", "2a", 0.6634, 0, 0.6761], ["Si", "2a", 0.7597, 0, 0.9702], ["Si", "2a", 0.7896, 0, 0.5454], ["Si", "2a", 0.9157, 0, 0.4161], ["Si", "2a", 0.9227, 0, 0.797]], "relaxed_in": "r²SCAN", "starting_structure": "a calculated one from the Materials Project"}, "values": {"sites": {"Re1": {"Vzz_1e21_V_per_m2": -29.7, "asymmetry": 0.22, "Vzz_axis": "towards a neighbouring Si", "isotope": "187Re", "quadrupole_coupling_size_MHz": 1393, "highest_NQR_line_MHz": 414}, "Re2": {"Vzz_1e21_V_per_m2": -21.4, "asymmetry": 0.25, "Vzz_axis": "towards a neighbouring Si", "isotope": "187Re", "quadrupole_coupling_size_MHz": 1002, "highest_NQR_line_MHz": 297}, "Re3": {"Vzz_1e21_V_per_m2": -25.7, "asymmetry": 0.18, "Vzz_axis": "towards a neighbouring Si", "isotope": "187Re", "quadrupole_coupling_size_MHz": 1206, "highest_NQR_line_MHz": 360}, "Re4": {"Vzz_1e21_V_per_m2": -24.5, "asymmetry": 0.35, "Vzz_axis": "towards a neighbouring Si", "isotope": "187Re", "quadrupole_coupling_size_MHz": 1148, "highest_NQR_line_MHz": 336}, "Re5": {"Vzz_1e21_V_per_m2": -25.9, "asymmetry": 0.06, "Vzz_axis": "towards a neighbouring Si", "isotope": "187Re", "quadrupole_coupling_size_MHz": 1217, "highest_NQR_line_MHz": 365}, "Re6": {"Vzz_1e21_V_per_m2": -23.4, "asymmetry": 0.34, "Vzz_axis": "towards a neighbouring Si", "isotope": "187Re", "quadrupole_coupling_size_MHz": 1097, "highest_NQR_line_MHz": 322}, "Re7": {"Vzz_1e21_V_per_m2": -31.5, "asymmetry": 0.16, "Vzz_axis": "towards a neighbouring Si", "isotope": "187Re", "quadrupole_coupling_size_MHz": 1477, "highest_NQR_line_MHz": 441}, "Re8": {"Vzz_1e21_V_per_m2": -21.6, "asymmetry": 0.36, "Vzz_axis": "towards a neighbouring Si", "isotope": "187Re", "quadrupole_coupling_size_MHz": 1011, "highest_NQR_line_MHz": 296}, "Si1": {"Vzz_1e21_V_per_m2": -2.55, "asymmetry": 0.33}, "Si2": {"Vzz_1e21_V_per_m2": -3.12, "asymmetry": 0.05}, "Si3": {"Vzz_1e21_V_per_m2": -5.91, "asymmetry": 0.49}, "Si4": {"Vzz_1e21_V_per_m2": -1.27, "asymmetry": 0.09}, "Si5": {"Vzz_1e21_V_per_m2": -1.54, "asymmetry": 0.25}, "Si6": {"Vzz_1e21_V_per_m2": -5.11, "asymmetry": 0.09}, "Si7": {"Vzz_1e21_V_per_m2": -1.57, "asymmetry": 0.01}, "Si8": {"Vzz_1e21_V_per_m2": -3.32, "asymmetry": 0.08}, "Si9": {"Vzz_1e21_V_per_m2": -1.71, "asymmetry": 0.29}, "Si10": {"Vzz_1e21_V_per_m2": -0.87, "asymmetry": 0.49}, "Si11": {"Vzz_1e21_V_per_m2": -6.99, "asymmetry": 0.56}, "Si12": {"Vzz_1e21_V_per_m2": -1.88, "asymmetry": 0.0}, "Si13": {"Vzz_1e21_V_per_m2": -0.51, "asymmetry": 0.45}, "Si14": {"Vzz_1e21_V_per_m2": -8.11, "asymmetry": 0.68}}}, "ground_state": {"method": "r²SCAN", "program": "dft", "energy_above_hull_meV_per_atom": 0, "magnetic_order": "none"}, "notes_on_the_results": {"notes": ["By Löwdin's projections, Re1's d orbitals hold 6.40 electrons, and dxy + dx²−y² − (dxz + dyz)/2 − dz² is −0.13, with z along the axis of Vzz; Re5's d orbitals hold 6.37 electrons, and dxy + dx²−y² − (dxz + dyz)/2 − dz² is −0.11, with z along the axis of Vzz; Re7's d orbitals hold 6.39 electrons, and dxy + dx²−y² − (dxz + dyz)/2 − dz² is −0.13, with z along the axis of Vzz. These counts move charge from anions to cations, so they compare only between sites with like neighbours, and to about 0.03 electron. A positive imbalance makes Vzz more positive, but uneven p orbitals, which aren't counted, often outweigh it.", "At Si1, Si2, Si3, Si4, Si5, Si6, Si7, Si8, Si9, Si10, Si11, Si12, Si13 and Si14, a coarser mesh of k-points may change the gradient by up to a quarter, or by 0.04 × 10²¹ V/m² where it is small.", "The remaining notes are on the crystal's structure and ground state.", "Learned potentials relaxed some other structures of this formula and put them higher, and DFT didn't calculate them, so one may still be lower.", "The ground state's bands, in r²SCAN, touch or overlap only slightly, and that functional can close a real gap."]}, "run_times": {"this_property": ["r²SCAN single point with electric field gradients, 2 runs (22 atoms, 800 eV cutoff): 2.5 min (400 k-points) and 3.2 min (640 k-points) on 16 vCPUs (AMD EPYC).", "r²SCAN single point (22 atoms, 400 k-points): 49 s on 16 vCPUs (AMD EPYC).", "Together these used 1.8 vCPU-hours."]}}